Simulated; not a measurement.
{"formula": "PbMn4S8", "space_group": "R-3m", "property": "relaxed structure and formation energy", "method": {"name": "r²SCAN", "program": "our DFT code", "known_error": "On magnetic metals in our tests, it missed measured formation enthalpies by 0.08 eV per atom and volumes by 2% on average. Its competing phases and elements may have used any of our builds. Put on one zero, their energies agreed within 0.13 meV per atom in nine of ten, but about one magnetic run in fifty ended in another state."}, "notes": ["A learned potential took the relaxation's first steps, and DFT finished it. No distortion of lower symmetry was looked for, except any that an order of spins or orbitals brings, so the crystal may be unstable against one.", "The values with spin–orbit coupling rest on a further run, with no atom moved and the spins started along c. All the others leave it out. In our tests on six compounds, our DFT code and VASP differed by 0.01 eV per atom on average in the coupling's effect on the formation energy.", "The hull is built from a list of measured and predicted phases of these elements, in the same method. Most of those were relaxed by a learned potential and then loosely by DFT, which in a few left the potential's cell as it was.", "In our tests the cohesive energies of 22 transition metals missed by 0.4 eV per atom on average, and a compound carries its elements' errors in proportion.", "Without spin–orbit coupling, which lowers free atoms of Tl, Pb, Bi and Po, the cohesive energy is too high.", "The states at the Fermi level are averaged over about 0.1 eV.", "A label such as Mn1 counts that element's sites, in the structure's order.", "The formation energy is relative to fcc Pb, antiferromagnetic δ-Mn (lower in r²SCAN than its usual form) and orthorhombic S₈.", "Our list of phases has no other structure of this formula, so none was compared.", "Without a U, r²SCAN can turn an insulating sulfide or selenide with moments into a metal, as r²SCAN did GaV₄S₈ in our tests, though most such metals had no gap in HSE06 either.", "r²SCAN can give a metal moments that are too large, or that the real one lacks, and can choose the wrong order."], "caution": "Some of these results are doubtful; see the notes after them.", "values": {"formation_energy_eV_per_atom": -0.775, "energy_above_hull_meV_per_atom": 41, "cohesive_energy_eV_per_atom": 3.8, "band_gap_eV": 0.0, "states_at_fermi_level_per_eV_per_atom": 0.44, "unenhanced_sommerfeld_coefficient_mJ_per_K2_per_mol_of_atoms": 1.04, "density_g_per_cm3": 3.94, "volume_Å3_per_atom": 22.18, "magnetic_order": "ferromagnetic", "kind_of_order_is_decided_in_this_method": true, "net_moment_μB_per_formula_unit": 14.0, "formation_energy_with_spin_orbit_eV_per_atom": -0.758, "band_gap_with_spin_orbit_eV": 0.0, "states_at_fermi_level_with_spin_orbit_per_eV_per_atom": 0.43, "dimensions_of_bonding": 3, "is_polar": false, "nearest_neighbours_Å": {"Mn–S": 2.37, "Pb–S": 2.91}, "neighbours": {"Pb": "6 S at 2.91 Å", "Mn1": "6 S at 2.42 Å [MnS₆ octahedron]", "Mn2": "6 S (2 at 2.37 and 4 at 2.40 Å) [MnS₆ octahedron, angles 87 to 93°]", "S1": "3 Mn at 2.37 Å", "S2": "3 Mn (2 at 2.40 and 1 at 2.42 Å) and 1 Pb at 2.91 Å"}, "shortest_distances_of_other_pairs_Å": {"Mn–Mn": 3.47, "Pb–Mn": 4.0}, "lowest_mixture_of_other_formulas": [{"formula": "MnS2", "space_group": "P-3m1", "share_of_atoms": 0.692, "formation_energy_eV_per_atom": -0.782, "structure_is_by_analogy": true}, {"formula": "MnS", "space_group": "F-43m", "share_of_atoms": 0.154, "formation_energy_eV_per_atom": -1.12, "structure_is_from": "the Materials Project"}, {"formula": "PbS", "space_group": "Fm-3m", "share_of_atoms": 0.154, "formation_energy_eV_per_atom": -0.666, "structure_is_from": "the Materials Project"}], "energy_above_that_mixture_meV_per_atom": 41}, "structure": {"cell": {"a": 6.937, "c": 20.753}, "sites": [["Pb", "3a", 0, 0, 0], ["Mn", "3b", 0, 0, 0.5], ["Mn", "9d", 0.5, 0, 0.5], ["S", "6c", 0, 0, 0.2281], ["S", "18h", 0.1655, 0.8345, 0.1024]], "relaxed_in": "r²SCAN", "before_relaxation": {"source": "a calculated one from the Alexandria database", "space_group": "R-3m", "cell": {"a": 6.73, "c": 21.085}, "sites": [["Pb", "3a", 0, 0, 0], ["Mn", "3b", 0, 0, 0.5], ["Mn", "9d", 0.5, 0, 0.5], ["S", "6c", 0, 0, 0.2288], ["S", "18h", 0.1658, 0.8342, 0.1043]]}}, "notes_on_the_results": {"notes": ["Through its 6 S, Pb shares edges with 6 Mn, and corners with 6 Mn. Through its 6 S, Mn1 shares edges with 6 Mn, and corners with 6 Pb. Through its 6 S, Mn2 shares edges with 2 Pb and 6 Mn.", "The MnS in the mixture lies 45 meV per atom below its usual form, which is in space group Fm-3m (COD 9008675).", "The Mn ions lie on a symmetry axis and, by a rough count from the net moment, may have their d level partly filled, and no run started from a Jahn–Teller distortion that alternates from ion to ion. So r²SCAN could have missed a gap that needs such a distortion, or an order of the orbitals or charges."]}, "run_times": {"relaxation_and_ground_state": ["The learned potential PET-OMat, first guess at the structure, which DFT may not use (13 atoms): 10 s on 4 vCPUs (AMD EPYC).", "Our DFT code, r²SCAN single point, 4 runs (13 atoms, spin-polarised): from 17 s (50 k-points) to 32 s (128 k-points, light settings) on 4 vCPUs (Intel Xeon), summing to 89 s.", "Our DFT code, r²SCAN single point, 16 runs (spin-polarised): from 4 s (13 atoms, 100 k-points, light settings) to 55 s (26 atoms, 200 k-points) on 16 vCPUs, summing to 5.2 min.", "Our DFT code, r²SCAN relaxation, 6 runs (spin-polarised): from 11 s (13 atoms, 196 k-points, 6 steps) to 84 s (26 atoms, 72 k-points, 8 steps) on 16 vCPUs, summing to 3.4 min.", "Our DFT code, r²SCAN single point with band energies, 2 runs (13 atoms, 400 k-points, spin-polarised): 21 s (bands at 6 k-points) and 43 s (bands at 94 k-points) on 16 vCPUs (Intel Xeon).", "Our DFT code, r²SCAN single point with density of states (13 atoms, 108 k-points, 864-point k-mesh for the density of states, spin-polarised): 65 s on 16 vCPUs (Intel Xeon).", "Our DFT code, r²SCAN+SOC single point with density of states (13 atoms, 108 k-points, 864-point k-mesh for the density of states): 41 s on 16 vCPUs (Intel Xeon).", "Together these used 3.1 vCPU-hours."]}}